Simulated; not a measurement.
{"formula": "NiCu2Au", "space_group": "I4/mmm", "property": "optical response and colour of a metal", "method": {"name": "r²SCAN", "program": "dft", "known_error": "In our tests on 21 metals, its reflectance near 633 nm missed the measured one by 4 percentage points in the median, but by 19 to 28 in copper, TiN and AuAl₂, and in an earlier test by 38 in VN."}, "notes": ["The spectrum is that of independent particles, without local fields or spin–orbit coupling. The free electrons' damping isn't calculated, but taken as 0.1 eV. The transitions between bands are smeared by 0.1 eV, and their lifetimes, which would smooth peaks and dips, are left out.", "A reflectance is a flat surface's at normal incidence, and the colour is that of its mirror reflection in daylight. They and ε are means over polarisations. The film is free-standing and has that mean ε, and the sunlight is AM1.5G. The sphere is far smaller than the wavelength, and a value for a range is a mean over photon energy.", "r²SCAN puts the filled d bands of Cu and Au too high, so any transitions from them begin too low, in a true metal by some tenths of an eV.", "The lowest plasmon is taken as the first energy at which ε₁ rises through zero with an ε₂ under 2, or under 5 if that zero is sharp."], "structure": {"cell": {"a": 3.736, "c": 7.28}, "sites": [["Ni", "2a", 0, 0, 0], ["Cu", "4d", 0, 0.5, 0.25], ["Au", "2b", 0, 0, 0.5]], "relaxed_in": "r²SCAN", "starting_structure": "a calculated one from the Alexandria database"}, "values": {"unscreened_plasma_energy_of_free_electrons_eV": 6.26, "polarisation_of_plasmon_and_onset": "none, as they are those of the mean ε", "lowest_plasmon_eV": null, "interband_onset_eV": null, "reflectance_percent": {"450 nm": 58, "550 nm": 64, "633 nm": 65, "650 nm": 65}, "permittivity_at_633_nm": {"ε1": -10, "ε2": 22}, "interband_ε2": {"0.5 eV": 21, "0.75 eV": 27, "1 eV": 28, "1.25 eV": 30, "1.5 eV": 30, "2 eV": 21, "3 eV": 10, "5 eV": 5.3}, "plasmonic_quality_−ε1/ε2_at_633_nm": 0.46, "colour_CIELAB": {"L*": 84, "a*": -1, "b*": 5, "C*": 5}, "sunlight_absorbed_by_an_opaque_piece_percent": 33, "daylight_through_a_10_nm_film_percent": 23, "width_of_hyperbolic_range_eV": 0.0, "absorption_of_a_small_sphere_in_water_um2_per_um3": {"400 to 700 nm": 18, "700 to 1350 nm": 4.6}, "mean_interband_ε2_from_800_to_2500_nm": 28}, "ground_state": {"method": "r²SCAN", "program": "dft", "energy_above_hull_meV_per_atom": 55, "magnetic_order": "none"}, "notes_on_the_results": {"notes": ["The free electrons' plasma energy is 6.26 eV (6.2 across c and 6.3 along c). The mean ε₁ first rises through zero at 6.67 eV, but with an ε₂ of 4.1 that is too damped to count as a plasmon. With such a loss a zero counts only if its width is under a fifth of its energy, and this one's width is more than that energy. The mean ε has no plasmon up to 24 eV.", "Up to 8 eV, the mean ε₂ of the transitions between bands has a local peak of 33 at 1.4 eV. It is already over 1 at 0.3 eV, the lowest energy that is looked at, so no onset is given.", "At 633 nm, depending on the polarisation, it reflects 66% across c and 63% along c, a contrast of 3 points.", "The absorption of a small sphere of it in water has no strong, clear peak between 0.5 and 5 eV, but rises to 87 μm² per μm³ by 5 eV. The sphere's plasmon needs ε₁ near −3.5 and a small ε₂.", "From 6.60 eV to 6.89 eV, ε₁ is negative for one polarisation and positive for another, and that is the widest of several such stretches. But to count as hyperbolic it has to be larger in size than ε₂ in both, and no such range is 0.05 eV wide. Within that stretch it comes nearest at 6.81 eV, where ε is 0.15 + 4.2i across c and −0.15 + 4.4i along c."]}, "run_times": {"this_property": ["r²SCAN single point with independent-particle optics (4 atoms, 1,152 k-points, 288-point k-mesh for the optics, 61 bands, k·p interpolation between the k-points): 54 s on 4 vCPUs (AMD EPYC)."]}}